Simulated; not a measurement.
{"formula": "RhPO4", "space_group": "Imma", "property": "Seebeck coefficient against doping and temperature", "of": {"carriers": "electrons"}, "method": {"name": "Boltzmann equation at a constant relaxation time, on r²SCAN's bands with spin–orbit coupling", "program": "The DFT code and BoltzTraP2 26.3.1", "known_error": "In our only tests with gaps over 1 eV in r²SCAN, on three oxides and TiCoSb, whose gaps reach 2.2 eV, it fell short of all 14 measured coefficients, typically by a third. Our checks add no k-points between the lines that a note describes, so a value can occasionally be off by several times what they show, above all where many bands cross near an edge, as in a supercell."}, "notes": ["Each mass is that of one parabolic band with as many electrons and the same conductivity or Seebeck coefficient.", "While one sign of carrier conducts, the coefficient depends on how the relaxation time changes with energy, and not on its length. The second set of values has scattering in proportion to the density of states, which in doped crystals missed measurements by more, nearly always falling short, and sometimes had the wrong sign.", "The highest power factor is sought among the dopings of 10¹⁷ to 10²¹ per cm³ that give the coefficient the carriers' own sign, and leave the Fermi level within 0.5 eV of the gap.", "Doping only moves the Fermi level in the static crystal's bands, which is crude at 10²¹ per cm³. Phonon drag and polarons are left out, and whether the crystal can be so doped or so heated isn't calculated.", "The remaining notes are on the crystal's structure and ground state.", "In our tests on compounds of Rh, Ir, Pd, Pt or Au with oxygen or a halogen, the gap in r²SCAN was typically 30 to 50% narrower than HSE06's, which may itself be too wide."], "caution": "Some of these results are doubtful; see the notes after them.", "values": {"net_doping_per_cm3": [1e+18, 1e+19, 1e+20, 1e+21], "seebeck_coefficient_microvolt_per_K": {"300 K": [-664, -467, -276, -95], "600 K": [-732, -533, -335, -136], "900 K": [-757, -561, -363, -162]}, "seebeck_coefficient_with_scattering_by_density_of_states_microvolt_per_K": {"300 K": [-573, -376, -198, -88], "600 K": [-689, -490, -296, -112], "900 K": [-726, -529, -332, -135]}, "seebeck_coefficient_by_axis_microvolt_per_K": {"a": {"300 K": [-576, -378, -190, -97], "600 K": [-743, -546, -355, -215], "900 K": [-818, -637, -442, -260]}, "b": {"300 K": [-668, -471, -279, -93], "600 K": [-727, -528, -330, -127], "900 K": [-749, -551, -353, -149]}, "c": {"300 K": [-621, -425, -247, -223], "600 K": [-852, -654, -460, -273], "900 K": [-858, -674, -476, -269]}}, "conductivity_over_relaxation_time_1e18_per_ohm_m_s": {"300 K": [0.025, 0.25, 2.4, 22], "600 K": [0.021, 0.21, 2.1, 19], "900 K": [0.017, 0.17, 1.7, 15]}, "conductivity_over_relaxation_time_by_axis_1e18_per_ohm_m_s": {"a": {"300 K": [0.0025, 0.025, 0.21, 0.81], "600 K": [0.0014, 0.014, 0.14, 1.2], "900 K": [0.0015, 0.014, 0.14, 1.5]}, "b": {"300 K": [0.071, 0.71, 7.0, 64], "600 K": [0.059, 0.59, 5.8, 52], "900 K": [0.047, 0.46, 4.6, 40]}, "c": {"300 K": [0.0017, 0.017, 0.15, 1.1], "600 K": [0.0021, 0.021, 0.21, 2.7], "900 K": [0.0031, 0.031, 0.31, 3.6]}}, "undoped_seebeck_coefficient_microvolt_per_K": {"900 K": -679}, "undoped_seebeck_coefficient_with_scattering_by_density_of_states_microvolt_per_K": {"900 K": -766}, "undoped_seebeck_coefficient_by_axis_microvolt_per_K": {"a": {"900 K": 153}, "b": {"900 K": -839}, "c": {"900 K": 66}}, "undoped_conductivity_over_relaxation_time_1e18_per_ohm_m_s": {"900 K": 0.0015}, "undoped_conductivity_over_relaxation_time_by_axis_1e18_per_ohm_m_s": {"a": {"900 K": 0.00027}, "b": {"900 K": 0.0038}, "c": {"900 K": 0.00052}}, "undoped_carriers_of_each_sign_per_cm3": {"900 K": 7.7e+16}, "fermi_level_above_the_conduction_band_bottom_eV": {"300 K": [-0.12, -0.06, 0.0, 0.09], "600 K": [-0.32, -0.2, -0.08, 0.07], "900 K": [-0.53, -0.35, -0.17, 0.03]}, "conductivity_mass_in_electron_masses": {"300 K": [1.1, 1.1, 1.2, 1.3], "600 K": [1.4, 1.4, 1.4, 1.5], "900 K": [1.7, 1.7, 1.7, 1.9]}, "seebeck_mass_in_electron_masses": {"300 K": [3.8, 3.8, 3.9, 3.4], "600 K": [3.2, 3.2, 3.1, 2.7], "900 K": [2.6, 2.6, 2.6, 2.3]}, "highest_power_factor_over_relaxation_time_1e10_W_per_m_K2_s": {"300 K": 27, "600 K": 38, "900 K": 41}, "doping_at_that_power_factor_per_cm3": {"300 K": 4e+20, "600 K": 6e+20, "900 K": 7e+20}, "seebeck_coefficient_at_that_power_factor_microvolt_per_K": {"300 K": -163, "600 K": -186, "900 K": -193}, "gap_of_these_bands_eV": 1.51}, "structure": {"cell": {"a": 10.419, "b": 13.165, "c": 6.413}, "sites": [["Rh", "4a", 0, 0, 0], ["Rh", "8g", 0.25, 0.1314, 0.25], ["P", "4e", 0, 0.25, 0.0808], ["P", "8g", 0.25, 0.5758, 0.25], ["O", "8h", 0, 0.1535, 0.9522], ["O", "8i", 0.1223, 0.25, 0.2267], ["O", "16j", 0.1373, 0.0069, 0.2223], ["O", "16j", 0.2243, 0.1386, 0.5604]], "relaxed_in": "r²SCAN", "starting_structure": "a calculated one from the Materials Project"}, "ground_state": {"method": "r²SCAN", "program": "dft", "energy_above_hull_meV_per_atom": 0, "magnetic_order": "none"}, "notes_on_the_results": {"notes": ["The bands have a gap of 1.51 eV, against a gap of 1.51 eV without spin–orbit coupling.", "Within 0.3 eV of their bottom, the conduction bands have minima at Γ (one valley), at a point near k = (0.32, 0.01, 0) (2 valleys, 0.13 eV higher) and at a point near k = (0.61, 0.25, 0) (4 valleys, 0.24 eV higher). Here k is in the reciprocal axes of the conventional cell. Valleys with a barrier of under 15 meV between them count as one. Where two bands cross, the interpolation can make the crossing look like a valley.", "The sums count the calculated bands' states within 1.2 eV of the band edges, with BoltzTraP2's limit on the Fermi function's argument (fd._FD_XMAX) set to 60. For the second set, our script finds the mean squared velocity at each energy in bins of 0.005 meV, on up to eight randomly shifted k-meshes.", "BoltzTraP2 interpolated the bands from 789 k-points that symmetry leaves distinct, and misses further points near the edges by about 1 meV. The crystal's lattice planes lie up to 8.2 Å apart, so each k-point near a band edge was put on a line of 16 across the zone, at right angles to those planes. As a check, the sums were repeated with lines of half as many, with other random shifts. That changes the given tables of Seebeck coefficients and conductivities by 3% or less, with a coefficient's size taken as at least 86 μV/K and at most 500.", "The undoped values hang on the gap, and the coefficient above all on the assumption that electrons and holes have the same relaxation time. At 900 K they hold only for a perfect crystal, since a real one's defects can outnumber so few carriers. At 300 and 600 K so few carriers cross the gap that they aren't given.", "The values without an axis are for grains of all orientations side by side. It can conduct under 5% as well along a and along c as it does at best, so the coefficient there is of little use."]}, "run_times": {"this_property": ["r²SCAN+SOC single point with band energies, 3 runs (36 atoms, 24 k-points): from 40 s (bands at 24 k-points) to 2.0 min (bands at 130 k-points) on 16 vCPUs (AMD EPYC), summing to 4.1 min.", "r²SCAN+SOC single point with band energies, 4 runs (36 atoms, 24 k-points): from 2.4 min (bands at 141 k-points) to 3.8 min (bands at 140 k-points) on 16 vCPUs (Intel Xeon), summing to 12 min.", "BoltzTraP2, band interpolation and Boltzmann transport, 2 runs (36 atoms, 26 bands): 33 s (680 irreducible k-points) and 39 s (789 irreducible k-points) on 4 vCPUs (AMD EPYC).", "BoltzTraP2, band interpolation and search for valleys (36 atoms, 26 bands, 234 irreducible k-points): 2 s on 4 vCPUs (Intel Xeon).", "Together these used 4.4 vCPU-hours."]}}